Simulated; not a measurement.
{"formula": "Na3VF6", "space_group": "P2_1/c", "property": "vacancy", "of": {"defect": "Na vacancy", "site": ["Na", "4e", 0.2225, 0.0635, 0.7443], "charge": 0}, "method": {"name": "r²SCAN+U (U = 1 eV on V) supercell, relaxed in a fixed cell", "program": "dft", "known_error": ""}, "notes": ["It is in a ferromagnetic supercell of 80 atoms that repeats every 10.9 Å.", "In the compound the chemical potential of Na is at most its element's, and wherever it is lower, the vacancy costs less by as much.", "Only the neutral defect was calculated, though in a crystal with a gap a charged one may cost less.", "An element's sites are numbered in the order in which the structure lists them.", "The remaining notes are on the crystal's structure and ground state.", "In our tests on five chlorides and bromides, the gap in r²SCAN with a U was up to 1.5 eV too narrow. We have tested no fluoride, whose gap may be several eV too narrow.", "r²SCAN+U can choose the wrong magnetic order, or give one to a crystal that really has none."], "caution": "The crystal's structure or ground state is in some doubt; see the notes after the results.", "values": {"formation_energy_with_its_atom_put_in_its_element_eV": 3.69, "element_as": "bcc Na (space group Im-3m)", "change_of_net_moment_muB": -1.0}, "structure": {"cell": {"a": 5.454, "b": 5.729, "c": 9.534, "beta": 124.1}, "sites": [["Na", "2a", 0, 0, 0], ["Na", "4e", 0.2225, 0.0635, 0.7443], ["V", "2d", 0.5, 0, 0.5], ["F", "4e", 0.1553, 0.18, 0.4443], ["F", "4e", 0.2563, 0.7199, 0.4257], ["F", "4e", 0.3956, 0.0584, 0.2711]], "relaxed_in": "r²SCAN+U (U = 1 eV on V)", "starting_structure": "a calculated one from the Materials Project"}, "ground_state": {"method": "r²SCAN+U", "program": "dft", "energy_above_hull_meV_per_atom": 0, "magnetic_order": "ferromagnetic", "kind_of_order_is_decided_in_this_method": false}, "notes_on_the_results": {"notes": ["Of the sites that DFT relaxed, the cheapest is Na2.", "Relaxing moves the nearest atoms: 6 F by 0.10 to 0.21 Å outwards.", "The crystal's gap in r²SCAN+U is 1.90 eV, and the vacancy leaves 3.0 empty states in it, about 1.6 eV above the valence band, and 1.0 empty states about 0.1 eV above the valence band. Further empty levels lie down to about 0.2 eV under the conduction band.", "If Na's charge in the crystal is +1, as was assumed, its vacancy leaves one hole. A U can hold it on single atoms, so relaxations were started with it on chosen atoms, and with none chosen. In the lowest, it goes partly to 1 V at 3.2 Å from the empty site. The moment within that atom's sphere is 1.3 μB, against 1.5 in the crystal. Every start ended in that state. No start put a hole on an anion. Other placements may be lower.", "A learned potential (PET-OMat) gave DFT its first guesses, and found no other low minimum by pushing the atoms around this vacancy. Also relaxed: Na1, 0.14 eV higher (its largest move is Na's 0.28 Å).", "The remaining notes are on the crystal's structure and ground state.", "The magnetic order is undecided, since the lowest states are too close to rank with confidence."]}, "run_times": {"this_property": ["The learned potential PET-OMat, relaxations of a supercell with a vacancy (79 atoms, 2 defect positions): 1.8 min on 16 vCPUs (AMD EPYC).", "r²SCAN+U relaxation in a fixed cell, 7 runs (6 k-points, spin-polarised): from 59 s (80 atoms, 4 steps) to 3.5 min (79 atoms, 8 steps) on 16 vCPUs, summing to 16 min.", "r²SCAN+U single point (20 atoms, 24 k-points, spin-polarised): 12 s on 4 vCPUs (AMD EPYC).", "r²SCAN+U single point, 3 runs (spin-polarised): from 9 s (20 atoms, 64 k-points) to 1.8 min (79 atoms, 16 k-points) on 16 vCPUs (AMD EPYC), summing to 3.4 min.", "Together these used 5.6 vCPU-hours.", "Its runs, timed or not, include those on the perfect crystal, but not any shared ones behind its element's energy."]}}